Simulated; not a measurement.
{"formula": "Ca3BiP", "space_group": "P4/mbm", "property": "refractive index and optical absorption", "method": {"name": "r²SCAN with spin–orbit coupling, by independent particles, with the shift that would give HSE06's gap without the coupling, and without excitons, local fields or phonons", "program": "dft", "known_error": "In our tests it missed 15 measured gaps of compounds of Tl, Pb or Bi by 0.4 eV on average, mostly too low, and eight refractive indices were 4% too high."}, "notes": ["Each transition is smeared by 0.1 eV, which limits how well an onset is placed.", "The remaining notes are on the crystal's structure and ground state.", "The ground state's two gaps alone don't show whether spin–orbit coupling has inverted the bands.", "Without spin–orbit coupling, the gap in r²SCAN+rVV10 of a compound of Pb, Bi or Po can be far wider than the real one, as it is in PbTe and Bi₂Te₃.", "With spin–orbit coupling a gap in r²SCAN+rVV10 is usually too narrow, unless the bands are inverted, so it needn't be nearer the real one than the gap without."], "caution": "The crystal's structure or ground state is in some doubt; see the notes after the results.", "values": {"refractive_index_at_long_wavelengths": 3.22, "electronic_permittivity": 10.4, "refractive_index_at_589_nm": 4.02, "refractive_index_at_589_nm_by_polarisation": {"across c": 3.97, "along c": 4.12}, "birefringence_at_long_wavelengths": 0.087, "birefringence_at_589_nm": 0.152, "abbe_number": null, "onset_of_direct_absorption_at_1_per_μm_eV": 0.92, "onset_above_band_gap_eV": 0.36, "onset_of_direct_absorption_at_10_per_μm_eV": 1.66, "direct_absorption_at_589_nm_per_μm": 23, "efficiency_of_an_ideal_solar_cell_0.5_μm_thick_by_direct_absorption_percent": 14.6}, "structure": {"cell": {"a": 7.518, "c": 5.466}, "sites": [["Ca", "2a", 0, 0, 0], ["Ca", "4h", 0.1793, 0.6793, 0.5], ["Bi", "2d", 0, 0.5, 0], ["P", "2b", 0, 0, 0.5]], "relaxed_in": "r²SCAN+rVV10", "starting_structure": "a calculated one from the Alexandria database"}, "ground_state": {"method": "r²SCAN+rVV10", "program": "dft", "energy_above_hull_meV_per_atom": 25, "magnetic_order": "none"}, "notes_on_the_results": {"notes": ["Every transition is moved up by 0.05 eV, which without the coupling would make the least direct gap 0.88 eV, as in HSE06. The coupling narrows r²SCAN's least direct gap by 0.31 eV, to 0.52 eV, which the shift makes 0.57 eV. It narrows r²SCAN's band gap by 0.31 eV, and the same change turns the 0.88 eV in HSE06 into 0.57 eV.", "Direct absorption that is under 1 per μm, but can still matter in a thick piece, begins at the least direct gap of 0.57 eV.", "Some polarisation reaches 1 per μm at 0.84 eV, and at 0.96 eV all of them do, a spread of 0.13 eV. By axis, it is first reached at 0.96 eV across c and 0.84 eV along c.", "Up to 8 eV, the mean ε₂, smoothed by 0.1 eV, has a peak of 14 at 2.5 eV.", "Light of 589 nm lies above the direct gap, so the index there is the real part of a complex one, which we haven't tested and which can change fast with the wavelength. The mean index doesn't rise from 656 nm to 486, where it is 3.86 and 3.36, so it has no Abbe number.", "Sunlight (AM1.5G) offers 63.9 mA/cm² above the band gap of 0.57 eV, of which a film 500 nm thick on a mirror, with no reflection at its front, absorbs 53.1. With only the radiative loss of a perfect absorber with that gap, a film's efficiency would be 14.6%.", "Without the coupling, by the same functional and shift, absorption would reach 1 per μm at 1.24 eV, which is 0.36 eV above its band gap of 0.88 eV; at 589 nm the absorption would be 17 per μm and the index 4.00; a film's efficiency would be 22.7%.", "The remaining notes are on the crystal's structure and ground state.", "The crystal lies 25 meV per atom above another structure of this formula, one from OQMD in space group Pnma."]}, "run_times": {"this_property": ["r²SCAN single point, 2 runs (10 atoms): 8 s (45 k-points) and 19 s (175 k-points) on 4 vCPUs (AMD EPYC).", "r²SCAN single point with band energies, 2 runs (10 atoms, 72 k-points): 9 s (bands at 3 k-points) and 22 s (bands at 66 k-points) on 4 vCPUs (AMD EPYC).", "HSE06 single point (10 atoms, 54 k-points): 13 s on 16 vCPUs (AMD EPYC).", "r²SCAN+SOC single point with band energies (10 atoms, 48 k-points, with a search for the band edges over many further k-points): 11 s on 16 vCPUs (AMD EPYC).", "r²SCAN+SOC ground state and band symmetries (10 atoms, 96 k-points): 42 s on 16 vCPUs (AMD EPYC).", "r²SCAN+SOC single point with independent-particle optics (10 atoms, 224 k-points, 6,048-point k-mesh for the optics, 270 bands): 10 min on 16 vCPUs (AMD EPYC).", "r²SCAN single point with independent-particle optics (10 atoms, 224 k-points, 6,048-point k-mesh for the optics, 135 bands): 75 s on 16 vCPUs (AMD EPYC).", "r²SCAN single point with independent-particle optics (10 atoms, 175 k-points, 135 bands, k·p interpolation between the k-points): 84 s on 4 vCPUs (AMD EPYC).", "Together these used 3.5 vCPU-hours."]}}